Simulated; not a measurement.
{"formula": "MgFe3Pd12", "space_group": "P4/mmm", "property": "relaxed structure and formation energy", "method": {"name": "r²SCAN", "program": "dft", "known_error": "On magnetic metals in our tests, it missed measured formation enthalpies by 0.08 eV per atom and volumes by 2% on average. Its competing phases and elements may have used any of our builds. Put on one zero, their energies agreed within 0.13 meV per atom in nine of ten, but about one magnetic run in fifty ended in another state."}, "notes": ["A learned potential took the relaxation's first steps, and DFT finished it. No distortion of lower symmetry was looked for, except any that an order of spins or orbitals brings, so the crystal may be unstable against one.", "The hull is built from a list of measured and predicted phases of these elements, in the same method. Most of those were relaxed by a learned potential and then loosely by DFT, which in a few left the potential's cell as it was.", "In our tests the cohesive energies of 22 transition metals missed by 0.4 eV per atom on average, and a compound carries its elements' errors in proportion.", "The states at the Fermi level are averaged over about 0.1 eV.", "A label such as Fe1 counts that element's sites, in the structure's order.", "The formation energy is relative to hcp Mg, ferromagnetic bcc Fe and fcc Pd (ferromagnetic in r²SCAN, unlike the real metal; the moments lower that metal by about 10 meV per Pd atom).", "Our list of phases has no other structure of this formula, so none was compared.", "r²SCAN puts the magnetic metals Cr, Fe and Co too low in energy beside many of their compounds, so one that has been made can seem unstable, most of all where that element is among its competing phases. In our tests, the formation energies of CoSb, Co₂P, Zr₂Co, HfCo₂, FeGe, FeSi and Cr₃Si lay about 0.1 to 0.2 eV per atom above measured ones, but those of Pt's alloys with Cr or Fe (CrPt₃, FePt, FePt₃ and Fe₃Pt) lay about as far below.", "r²SCAN can give a metal moments that are too large, or that the real one lacks, and can choose the wrong order."], "structure": {"cell": {"a": 3.876, "c": 15.52}, "sites": [["Mg", "1a", 0, 0, 0], ["Fe", "1b", 0, 0, 0.5], ["Fe", "2g", 0, 0, 0.2498], ["Pd", "1c", 0.5, 0.5, 0], ["Pd", "1d", 0.5, 0.5, 0.5], ["Pd", "2h", 0.5, 0.5, 0.2536], ["Pd", "4i", 0, 0.5, 0.1307], ["Pd", "4i", 0, 0.5, 0.3768]], "relaxed_in": "r²SCAN", "before_relaxation": {"source": "a calculated one from the Alexandria database", "space_group": "P4/mmm", "cell": {"a": 3.915, "c": 15.612}, "sites": [["Mg", "1a", 0, 0, 0], ["Fe", "1b", 0, 0, 0.5], ["Fe", "2g", 0, 0, 0.2498], ["Pd", "1c", 0.5, 0.5, 0], ["Pd", "1d", 0.5, 0.5, 0.5], ["Pd", "2h", 0.5, 0.5, 0.2538], ["Pd", "4i", 0, 0.5, 0.1309], ["Pd", "4i", 0, 0.5, 0.377]]}}, "values": {"formation_energy_eV_per_atom": -0.234, "energy_above_hull_meV_per_atom": 4, "cohesive_energy_eV_per_atom": 4.29, "band_gap_eV": 0.0, "states_at_fermi_level_per_eV_per_atom": 0.61, "unenhanced_sommerfeld_coefficient_mJ_per_K2_per_mol_of_atoms": 1.43, "density_g_per_cm3": 10.46, "volume_Å3_per_atom": 14.57, "magnetic_order": "ferromagnetic", "kind_of_order_is_decided_in_this_method": true, "net_moment_μB_per_formula_unit": 13.6, "dimensions_of_bonding": 3, "is_polar": false, "nearest_neighbours_Å": {"Fe–Pd": 2.68, "Pd–Pd": 2.72, "Mg–Pd": 2.74}, "neighbours": {"Mg": "12 Pd (4 at 2.74 and 8 at 2.81 Å) [cuboctahedron]", "Fe1 and Fe2": "12 Pd at 2.68 to 2.76 Å [cuboctahedron]", "Pd1": "4 Mg at 2.74 Å and 8 Pd at 2.81 Å [cuboctahedron]", "Pd2, Pd3 and Pd5": "8 Pd at 2.72 to 2.74 Å and 4 Fe at 2.72 to 2.76 Å [cuboctahedron]", "Pd4": "2 Fe at 2.68 Å, 8 Pd (2 at 2.72, 4 at 2.74 and 2 at 2.81 Å) and 2 Mg at 2.81 Å [cuboctahedron]"}, "shortest_distances_of_other_pairs_Å": {"Mg–Mg": 3.88, "Fe–Fe": 3.88, "Mg–Fe": 3.88}, "lowest_mixture_of_other_formulas": [{"formula": "Fe2Pd7", "space_group": "Fmmm", "share_of_atoms": 0.75, "formation_energy_eV_per_atom": -0.157, "structure_is_by_analogy": true}, {"formula": "MgPd2", "space_group": "Pnma", "share_of_atoms": 0.188, "formation_energy_eV_per_atom": -0.587, "structure_is_from": "the Materials Project"}, {"formula": "FePd2", "space_group": "I4/mmm", "share_of_atoms": 0.062, "formation_energy_eV_per_atom": -0.161, "structure_is_from": "Alexandria"}], "energy_above_that_mixture_meV_per_atom": 4}, "run_times": {"relaxation_and_ground_state": ["The learned potential PET-OMat, first guess at the structure, which DFT may not use (16 atoms): 7 s on 4 vCPUs (AMD EPYC).", "r²SCAN single point, 6 runs (16 atoms): from 10 s (196 k-points, light settings) to 28 s (36 k-points, spin-polarised) on 4 vCPUs, summing to 1.9 min.", "r²SCAN single point, 16 runs (spin-polarised): from 16 s (16 atoms, 256 k-points, light settings) to 2.9 min (64 atoms, 64 k-points, light settings) on 16 vCPUs, summing to 15 min.", "r²SCAN relaxation (16 atoms, 196 k-points, spin-polarised, 5 steps): 30 s on 16 vCPUs (Intel Xeon).", "r²SCAN single point with band energies (16 atoms, 1,152 k-points, bands at 111 k-points, spin-polarised): 81 s on 16 vCPUs (Intel Xeon).", "Together these used 4.7 vCPU-hours."]}}